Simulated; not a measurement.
{"formula": "CH7ClCuN2O6", "space_group": "Pnma", "property": "band gap and magnetic moments under pressure", "method": {"name": "r²SCAN+rVV10, from cells of slightly less and more volume with the shape and atoms relaxed, at 0 K", "program": "dft", "known_error": "In our tests of r²SCAN on nine mostly stiff crystals without moments, the gap's dE/d ln V was on average 1.0 eV from the measured one and its dE/dP 7 meV per GPa, though a soft crystal's error per GPa can be many times that, and those tests say nothing of a magnet's slopes."}, "notes": ["Its molecules, chains or layers are only weakly bound to one another, so the modulus, and any slope per GPa, is rough.", "The remaining notes are on the crystal's structure and ground state.", "Without a U, the gap in r²SCAN+rVV10 of a compound with moments on an open d shell can be several times too narrow.", "r²SCAN+rVV10 can choose the wrong magnetic order, or give one to a crystal that really has none."], "caution": "Some of these results are doubtful; see the notes after them.", "values": {"gap_slope_with_pressure_meV_per_GPa": -28.5, "gap_slope_with_log_volume_eV": 0.62, "least_direct_gap_slope_with_log_volume_eV": 0.2, "log_moment_slope_with_log_volume": 0.07, "hydrostatic_bulk_modulus_GPa": 21.6}, "structure": {"cell": {"a": 7.299, "b": 7.691, "c": 12.208}, "sites": [["Cu", "4c", 0.179, 0.25, 0.1386], ["C", "4c", 0.3188, 0.25, 0.3533], ["O", "4c", 0.3726, 0.25, 0.2549], ["O", "4c", 0.4258, 0.25, 0.0004], ["O", "4c", 0.4288, 0.25, 0.433], ["O", "4c", 0.4916, 0.25, 0.8104], ["O", "8d", 0.2339, 0.0962, 0.8774], ["N", "8d", 0.1814, 0.5055, 0.1305], ["H", "4c", 0.1717, 0.25, 0.3715], ["H", "8d", 0.0795, 0.5597, 0.1761], ["H", "8d", 0.162, 0.548, 0.0522], ["H", "8d", 0.1988, 0.0573, 0.6578], ["Cl", "4c", 0.3447, 0.25, 0.8916]], "relaxed_in": "r²SCAN+rVV10", "starting_structure": "a measured one from the Crystallography Open Database"}, "ground_state": {"method": "r²SCAN+rVV10", "program": "dft", "energy_above_hull_meV_per_atom": 464, "band_gap_eV": 1.82, "magnetic_order": "antiferromagnetic"}, "notes_on_the_results": {"notes": ["With 2% less and more volume (steps of 0.02 in ln V), and the shape and atoms relaxed, in the same magnetic order, the pressure changes by +0.46 and −0.40 GPa, which is a bulk modulus of 21.6 GPa. Each 1% of volume changes a by 0.46%, b by 0.33% and c by 0.21%.", "The r²SCAN+rVV10 gap changes by −12 meV when squeezed and by +12 meV when stretched, so dE/d ln V is 0.62 eV and dE/dP is −28.5 meV per GPa.", "The least direct gap changes by −4 meV when squeezed and by +4 meV when stretched, so its dE/d ln V is 0.20 eV and its dE/dP is −9.2 meV per GPa.", "The integral of the spin density's size, which is 0.06 μB per atom, changes by −0.15% when squeezed and by +0.15% when stretched, so d ln m/d ln V is 0.07.", "A slope of under 1 eV in the volume is within the method's error, so even its sign is unsure."]}, "run_times": {"this_property": ["r²SCAN+rVV10 relaxation in a fixed cell, 6 runs (72 atoms, 75 k-points, spin-polarised): from 90 s (5 steps) to 5.4 min (8 steps) on 16 vCPUs, summing to 24 min.", "r²SCAN+rVV10 single point with band energies, 3 runs (72 atoms, 75 k-points, bands at 35 k-points, spin-polarised): 66 s to 2.3 min each on 16 vCPUs (Intel Xeon), summing to 5.2 min.", "Together these used 7.7 vCPU-hours."]}}